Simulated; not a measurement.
{"series": "Capture at the (+1/0) level of Li_Ga in wurtzite GaN, alone and with a neighbouring defect", "what_changes": "the neighbour", "about": "These values are gathered from the members' own records, and the series may have further members that aren't given here. A pair of members is compared in the methods that have both. The methods disagree on it if two put it in opposite orders, each by more than any stated margin, and it's otherwise too close to tell if one is within that margin. Signs are counted likewise. A percentage is null where the mean size is within the margin. Agreement between methods doesn't show that they're right.", "quantities": [{"quantity": "the level above the valence band, in eV", "methods_and_checks": ["DFT, in supercells of 120 to 224 sites, with the screened hybrid HSE06, r²SCAN with 1/ε∞ of exact exchange (DD-r²SCAN), the middle-range hybrid HISS and plain r²SCAN. Each has its own band edges and its own curves, along the line between the two charges' minima. A small v is a vacancy. HSE06's levels passed their lab check, missing 55 measured ones, mostly in Si, Ge and GaN, by 0.13 eV on average (10% of the gap), while HISS's and r²SCAN's failed it. HSE06's differences within a host missed by 0.14 eV, nearly their own mean size, its only three in oxides were about 0.4 eV too shallow, and no gate oxide or silicon nitride was checked."], "members": [{"member": "Li_Ga", "note": "Its own record has further notes. It's outside the gap in r²SCAN. The search for starts, in HSE06 or r²SCAN, met a state well under its own lowest Li_Ga(+1), at this charge or another, in which the host had rearranged further or another defect had formed. That state wasn't taken as a start.", "DD-r²SCAN": 0.33}, {"member": "Li_Ga–v_N", "note": "0 is never the stable charge.", "DD-r²SCAN": 1.59, "HISS": 1.85, "r²SCAN": 0.76}, {"member": "Li_Ga–H_i", "note": "Its own record has further notes.", "DD-r²SCAN": 0.36, "HISS": 0.46}, {"member": "Li_Ga–Li_i", "note": "Its own record has further notes. It's outside the gap in r²SCAN.", "DD-r²SCAN": 0.52}, {"member": "Be_Ga–Li_Ga", "note": "Its own record has further notes. The search for starts, in HSE06 or r²SCAN, met a state well under its own lowest Be_Ga–Li_Ga(+1), at this charge or another, in which the host had rearranged further or another defect had formed. That state wasn't taken as a start.", "DD-r²SCAN": 0.49, "HISS": 0.6, "r²SCAN": 0.09}, {"member": "Li_Ga–O_N", "note": "Its own record has further notes. It's outside the gap in r²SCAN.", "HISS": 0.56}, {"member": "F_N–Li_Ga", "note": "It's outside the gap in r²SCAN.", "HISS": 0.73, "r²SCAN": -0.06}, {"member": "Li_Ga–F_i", "note": "Its own record has further notes. It's outside the gap in r²SCAN. The search for starts, in HSE06 or r²SCAN, met a state well under its own lowest Li_Ga–F_i(+1), at this charge or another, in which the host had rearranged further or another defect had formed. That state wasn't taken as a start. The search for starts, in HSE06 or r²SCAN, met a state well under its own lowest Li_Ga–F_i(0), at this charge or another, in which the host had rearranged further or another defect had formed. That state wasn't taken as a start.", "HISS": 0.8, "r²SCAN": -0.05}, {"member": "Li_Ga–Mg_Ga", "note": "Its own record has further notes. The search for starts, in HSE06 or r²SCAN, met a state well under its own lowest Li_Ga–Mg_Ga(+1), at this charge or another, in which the host had rearranged further or another defect had formed. That state wasn't taken as a start.", "DD-r²SCAN": 0.8, "HISS": 0.92, "r²SCAN": 0.03}, {"member": "Al_Ga–Li_Ga", "note": "Its own record has further notes. It's outside the gap in r²SCAN. The search for starts, in HSE06 or r²SCAN, met a state well under its own lowest Al_Ga–Li_Ga(+1), at this charge or another, in which the host had rearranged further or another defect had formed. That state wasn't taken as a start.", "DD-r²SCAN": 0.32}, {"member": "Li_Ga–Si_Ga", "note": "Its own record has further notes. It's outside the gap in r²SCAN.", "DD-r²SCAN": 0.52, "r²SCAN": -0.05}, {"member": "Li_Ga–P_N", "note": "+1 is never the stable charge. 0 is never the stable charge.", "DD-r²SCAN": 1.32, "HISS": 1.45}, {"member": "Li_Ga–S_N", "note": "It's outside the gap in r²SCAN.", "DD-r²SCAN": 0.64, "HISS": 0.73, "r²SCAN": -0.04}, {"member": "Ca_Ga–Li_Ga", "note": "Its own record has further notes. The search for starts, in HSE06 or r²SCAN, met a state well under its own lowest Ca_Ga–Li_Ga(+1), at this charge or another, in which the host had rearranged further or another defect had formed. That state wasn't taken as a start.", "DD-r²SCAN": 0.39, "HISS": 0.47}, {"member": "Li_Ga–Sc_Ga", "note": "Its own record has further notes. The search for starts, in HSE06 or r²SCAN, met a state well under its own lowest Li_Ga–Sc_Ga(+1), at this charge or another, in which the host had rearranged further or another defect had formed. That state wasn't taken as a start.", "DD-r²SCAN": 0.32, "HISS": 0.42}, {"member": "Li_Ga–Mn_Ga", "note": "Its own record has further notes. It's outside the gap in r²SCAN.", "DD-r²SCAN": 0.72, "HISS": 0.85, "r²SCAN": -0.01}, {"member": "Fe_Ga–Li_Ga", "note": "Its own record has further notes. It's outside the gap in r²SCAN.", "DD-r²SCAN": 0.42, "HISS": 0.47}, {"member": "Li_Ga–Zn_Ga", "DD-r²SCAN": 0.83, "r²SCAN": 0.07}, {"member": "Ge_Ga–Li_Ga", "note": "Its own record has further notes. It's outside the gap in r²SCAN.", "DD-r²SCAN": 0.53, "HISS": 0.64, "r²SCAN": -0.07}, {"member": "As_N–Li_Ga", "note": "Its own record has further notes. In As_N–Li_Ga(+1), Li has left its site. The search for starts, in HSE06 or r²SCAN, met a state well under its own lowest As_N–Li_Ga(+1), at this charge or another, in which the host had rearranged further or another defect had formed. That state wasn't taken as a start.", "DD-r²SCAN": 1.31}, {"member": "Cd_Ga–Li_Ga", "note": "Its own record has further notes. The search for starts, in HSE06 or r²SCAN, met a state well under its own lowest Cd_Ga–Li_Ga(+1), at this charge or another, in which the host had rearranged further or another defect had formed. That state wasn't taken as a start.", "HISS": 0.53, "r²SCAN": 0.03}, {"member": "In_Ga–Li_Ga", "note": "Its own record has further notes. It's outside the gap in r²SCAN. The search for starts, in HSE06 or r²SCAN, met a state well under its own lowest In_Ga–Li_Ga(+1), at this charge or another, in which the host had rearranged further or another defect had formed. That state wasn't taken as a start.", "DD-r²SCAN": 0.34, "HISS": 0.44}, {"member": "Li_Ga–Sn_Ga", "note": "Its own record has further notes. It's outside the gap in r²SCAN.", "DD-r²SCAN": 0.56}]}, {"quantity": "the mean of the two charges' relaxation energies, in eV", "methods_and_checks": ["DFT, in supercells of 120 to 224 sites, with the screened hybrid HSE06, r²SCAN with 1/ε∞ of exact exchange (DD-r²SCAN), the middle-range hybrid HISS and plain r²SCAN. Each has its own band edges and its own curves, along the line between the two charges' minima. A small v is a vacancy. These missed their lab check: 20 in HSE06, mostly in GaN, were too large by 0.17 eV on average (53% of their mean), as an offset and not a factor, though changes within a host were good to 28%."], "members": [{"member": "Li_Ga", "note": "Its own record has further notes. HSE06's, DD-r²SCAN's, HISS's and r²SCAN's rest on an extended curve.", "DD-r²SCAN": 0.6, "HISS": 0.79}, {"member": "Li_Ga–v_N", "note": "0 is never the stable charge.", "DD-r²SCAN": 1.01, "HISS": 1.07}, {"member": "Li_Ga–H_i", "note": "Its own record has further notes. HSE06's and DD-r²SCAN's rest on an extended curve.", "HISS": 0.8}, {"member": "Li_Ga–Li_i", "note": "Its own record has further notes. HSE06's and DD-r²SCAN's rest on an extended curve.", "DD-r²SCAN": 0.62, "HISS": 0.77}, {"member": "Be_Ga–Li_Ga", "note": "Its own record has further notes. r²SCAN's rests on an extended curve.", "DD-r²SCAN": 0.64, "HISS": 0.8, "r²SCAN": 0.79}, {"member": "Li_Ga–O_N", "note": "Its own record has further notes. HSE06's, DD-r²SCAN's and r²SCAN's rest on an extended curve.", "DD-r²SCAN": 0.66}, {"member": "F_N–Li_Ga", "note": "HSE06's, DD-r²SCAN's and r²SCAN's rest on an extended curve.", "DD-r²SCAN": 0.77, "HISS": 0.9, "r²SCAN": 0.29}, {"member": "Li_Ga–F_i", "note": "Its own record has further notes. HSE06's, DD-r²SCAN's and r²SCAN's rest on an extended curve. In HSE06, DD-r²SCAN, HISS and r²SCAN Li_Ga–F_i(0) changes its electronic state on the way to the conduction band, probably as its remaining hole hops to the carrier's atom.", "DD-r²SCAN": 0.83}, {"member": "Li_Ga–Mg_Ga", "note": "Its own record has further notes. HSE06's, DD-r²SCAN's and r²SCAN's rest on an extended curve.", "HISS": 1.12, "r²SCAN": 0.79}, {"member": "Al_Ga–Li_Ga", "note": "Its own record has further notes. HSE06's, DD-r²SCAN's and r²SCAN's rest on an extended curve.", "HISS": 0.79}, {"member": "Li_Ga–Si_Ga", "note": "Its own record has further notes. HSE06's, DD-r²SCAN's and r²SCAN's rest on an extended curve.", "DD-r²SCAN": 0.66, "HISS": 0.82, "r²SCAN": 0.25}, {"member": "Li_Ga–P_N", "note": "+1 is never the stable charge. 0 is never the stable charge.", "DD-r²SCAN": 0.79, "r²SCAN": 0.62}, {"member": "Li_Ga–S_N", "note": "HSE06's, DD-r²SCAN's and r²SCAN's rest on an extended curve.", "HISS": 0.8, "r²SCAN": 0.32}, {"member": "Ca_Ga–Li_Ga", "note": "Its own record has further notes. HSE06's and DD-r²SCAN's rest on an extended curve.", "DD-r²SCAN": 0.66, "HISS": 0.75}, {"member": "Li_Ga–Sc_Ga", "note": "Its own record has further notes. HSE06's and DD-r²SCAN's rest on an extended curve.", "DD-r²SCAN": 0.67, "HISS": 0.82}, {"member": "Li_Ga–Mn_Ga", "note": "Its own record has further notes. HSE06's, DD-r²SCAN's and r²SCAN's rest on an extended curve.", "DD-r²SCAN": 0.79, "HISS": 0.9, "r²SCAN": 0.46}, {"member": "Fe_Ga–Li_Ga", "note": "Its own record has further notes. HSE06's, DD-r²SCAN's and r²SCAN's rest on an extended curve.", "HISS": 0.82, "r²SCAN": 0.26}, {"member": "Li_Ga–Zn_Ga", "note": "HSE06's and r²SCAN's rest on an extended curve.", "DD-r²SCAN": 0.96, "HISS": 1.1, "r²SCAN": 0.77}, {"member": "Ge_Ga–Li_Ga", "note": "Its own record has further notes. HSE06's, DD-r²SCAN's and r²SCAN's rest on an extended curve.", "HISS": 0.86, "r²SCAN": 0.26}, {"member": "As_N–Li_Ga", "note": "Its own record has further notes. In As_N–Li_Ga(+1), Li has left its site.", "DD-r²SCAN": 0.74}, {"member": "Cd_Ga–Li_Ga", "note": "Its own record has further notes. HSE06's, DD-r²SCAN's and r²SCAN's rest on an extended curve.", "HISS": 0.79, "r²SCAN": 0.74}, {"member": "In_Ga–Li_Ga", "note": "Its own record has further notes. HSE06's, DD-r²SCAN's and HISS's rest on an extended curve.", "DD-r²SCAN": 0.65}, {"member": "Li_Ga–Sn_Ga", "note": "Its own record has further notes. HSE06's and DD-r²SCAN's rest on an extended curve. In HSE06, DD-r²SCAN and HISS Li_Ga–Sn_Ga(0) changes its electronic state on the way to the conduction band, probably as its remaining hole hops to the carrier's atom.", "DD-r²SCAN": 0.7, "HISS": 0.83}]}, {"quantity": "the classical barrier to capturing an electron, in eV, where the level is in the gap and the curves give one under 2.5", "methods_and_checks": ["DFT, in supercells of 120 to 224 sites, with the screened hybrid HSE06, r²SCAN with 1/ε∞ of exact exchange (DD-r²SCAN), the middle-range hybrid HISS and plain r²SCAN. Each has its own band edges and its own curves, along the line between the two charges' minima. A small v is a vacancy. These missed their lab check: half of 16 in HSE06 were 0.12 to 2.3 eV where the measured activation energy is under 0.09, so a high one doesn't show that the real capture is slow."], "members": [{"member": "Li_Ga", "note": "Its own record has further notes. HSE06's is not found, as the level stops moving. HISS's rests on an extended curve. In HSE06 the carrier moves to other atoms on the way to the conduction band, and the curves follow it."}, {"member": "Li_Ga–v_N", "note": "0 is never the stable charge. DD-r²SCAN's and HISS's rest on an extended curve."}, {"member": "Li_Ga–H_i", "note": "Its own record has further notes. HSE06's is 2.4 to over 2.5, by where the extension begins. HISS's rests on an extended curve. In HSE06 the range of the electron's barrier includes an extension from a point at which two orbitals seem to mix, which tends to be too high."}, {"member": "Li_Ga–Li_i", "note": "Its own record has further notes. HSE06's is over 2.5. HISS's rests on an extended curve."}, {"member": "Be_Ga–Li_Ga", "note": "Its own record has further notes. HSE06's, DD-r²SCAN's and HISS's rest on an extended curve."}, {"member": "Li_Ga–O_N", "note": "Its own record has further notes. HSE06's is 2.1 to over 2.5, by where the extension begins. DD-r²SCAN's and HISS's rest on an extended curve. In HSE06 the range of the electron's barrier includes an extension from a point at which two orbitals seem to mix, which tends to be too high."}, {"member": "F_N–Li_Ga"}, {"member": "Li_Ga–F_i", "note": "Its own record has further notes. HSE06's and HISS's rest on an extended curve. In HSE06 and HISS Li_Ga–F_i(0) changes its electronic state on the way to the conduction band, probably as its remaining hole hops to the carrier's atom."}, {"member": "Li_Ga–Mg_Ga", "note": "Its own record has further notes."}, {"member": "Al_Ga–Li_Ga", "note": "Its own record has further notes. HSE06's is not found, as the level stops moving. HISS's rests on an extended curve. In HSE06 the carrier moves to other atoms on the way to the conduction band, and the curves follow it."}, {"member": "Li_Ga–Si_Ga", "note": "Its own record has further notes. HSE06's is 1.9 to over 2.5, by where the extension begins. DD-r²SCAN's and HISS's rest on an extended curve. In HSE06 the range of the electron's barrier includes an extension from a point at which two orbitals seem to mix, which tends to be too high."}, {"member": "Li_Ga–P_N", "note": "+1 is never the stable charge. 0 is never the stable charge."}, {"member": "Li_Ga–S_N", "note": "HSE06's, DD-r²SCAN's and HISS's rest on an extended curve."}, {"member": "Ca_Ga–Li_Ga", "note": "Its own record has further notes. HSE06's, DD-r²SCAN's and HISS's rest on an extended curve."}, {"member": "Li_Ga–Sc_Ga", "note": "Its own record has further notes. HSE06's is over 2.5. HISS's rests on an extended curve."}, {"member": "Li_Ga–Mn_Ga", "note": "Its own record has further notes. HSE06's, DD-r²SCAN's and HISS's rest on an extended curve."}, {"member": "Fe_Ga–Li_Ga", "note": "Its own record has further notes. HSE06's is 2.0 to over 2.5, by where the extension begins. DD-r²SCAN's and HISS's rest on an extended curve. In HSE06 the range of the electron's barrier includes an extension from a point at which two orbitals seem to mix, which tends to be too high."}, {"member": "Li_Ga–Zn_Ga"}, {"member": "Ge_Ga–Li_Ga", "note": "Its own record has further notes. HSE06's, DD-r²SCAN's and HISS's rest on an extended curve."}, {"member": "As_N–Li_Ga", "note": "Its own record has further notes. In As_N–Li_Ga(+1), Li has left its site."}, {"member": "Cd_Ga–Li_Ga", "note": "Its own record has further notes. HSE06's, DD-r²SCAN's and HISS's rest on an extended curve."}, {"member": "In_Ga–Li_Ga", "note": "Its own record has further notes. HSE06's is over 2.5. HISS's rests on an extended curve."}, {"member": "Li_Ga–Sn_Ga", "note": "Its own record has further notes. HSE06's is 1.3 to 1.8, by whether the extension is straight or follows the carrier's eigenvalue, whose 1.3 is usually the nearer. HISS's rests on an extended curve. In HSE06 and HISS Li_Ga–Sn_Ga(0) changes its electronic state on the way to the conduction band, probably as its remaining hole hops to the carrier's atom."}]}, {"quantity": "the classical barrier to capturing a hole, in eV, where the level is in the gap and the curves give one under 2.5", "methods_and_checks": ["DFT, in supercells of 120 to 224 sites, with the screened hybrid HSE06, r²SCAN with 1/ε∞ of exact exchange (DD-r²SCAN), the middle-range hybrid HISS and plain r²SCAN. Each has its own band edges and its own curves, along the line between the two charges' minima. A small v is a vacancy. These missed their lab check: half of 16 in HSE06 were 0.12 to 2.3 eV where the measured activation energy is under 0.09, so a high one doesn't show that the real capture is slow."], "members": [{"member": "Li_Ga", "note": "Its own record has further notes. HSE06's, DD-r²SCAN's and HISS's rest on an extended curve.", "DD-r²SCAN": 0.03, "HISS": 0.04}, {"member": "Li_Ga–v_N", "note": "0 is never the stable charge.", "r²SCAN": 0.0}, {"member": "Li_Ga–H_i", "note": "Its own record has further notes. HSE06's and DD-r²SCAN's rest on an extended curve.", "DD-r²SCAN": 0.03, "HISS": 0.03}, {"member": "Li_Ga–Li_i", "note": "Its own record has further notes. DD-r²SCAN's rests on an extended curve.", "DD-r²SCAN": 0.0, "HISS": 0.0}, {"member": "Be_Ga–Li_Ga", "note": "Its own record has further notes. DD-r²SCAN's and r²SCAN's rest on an extended curve.", "DD-r²SCAN": 0.01, "HISS": 0.01}, {"member": "Li_Ga–O_N", "note": "Its own record has further notes. HSE06's and DD-r²SCAN's rest on an extended curve.", "DD-r²SCAN": 0.01, "HISS": 0.02}, {"member": "F_N–Li_Ga", "note": "HSE06's and DD-r²SCAN's rest on an extended curve.", "DD-r²SCAN": 0.0, "HISS": 0.0}, {"member": "Li_Ga–F_i", "note": "Its own record has further notes. HSE06's and DD-r²SCAN's rest on an extended curve.", "DD-r²SCAN": 0.01, "HISS": 0.0}, {"member": "Li_Ga–Mg_Ga", "note": "Its own record has further notes. HSE06's, DD-r²SCAN's and r²SCAN's rest on an extended curve.", "DD-r²SCAN": 0.01, "HISS": 0.01}, {"member": "Al_Ga–Li_Ga", "note": "Its own record has further notes. HSE06's and DD-r²SCAN's rest on an extended curve.", "DD-r²SCAN": 0.04, "HISS": 0.04}, {"member": "Li_Ga–Si_Ga", "note": "Its own record has further notes. HSE06's and DD-r²SCAN's rest on an extended curve.", "DD-r²SCAN": 0.0, "HISS": 0.01}, {"member": "Li_Ga–P_N", "note": "+1 is never the stable charge. 0 is never the stable charge. DD-r²SCAN's, HISS's and r²SCAN's rest on an extended curve.", "r²SCAN": 0.0}, {"member": "Li_Ga–S_N", "note": "HSE06's and DD-r²SCAN's rest on an extended curve.", "DD-r²SCAN": 0.0, "HISS": 0.0}, {"member": "Ca_Ga–Li_Ga", "note": "Its own record has further notes. HSE06's and DD-r²SCAN's rest on an extended curve.", "DD-r²SCAN": 0.02, "HISS": 0.02}, {"member": "Li_Ga–Sc_Ga", "note": "Its own record has further notes. HSE06's and DD-r²SCAN's rest on an extended curve.", "DD-r²SCAN": 0.04, "HISS": 0.05}, {"member": "Li_Ga–Mn_Ga", "note": "Its own record has further notes. HSE06's and DD-r²SCAN's rest on an extended curve.", "DD-r²SCAN": 0.0, "HISS": 0.0}, {"member": "Fe_Ga–Li_Ga", "note": "Its own record has further notes. HSE06's and DD-r²SCAN's rest on an extended curve.", "DD-r²SCAN": 0.02, "HISS": 0.04}, {"member": "Li_Ga–Zn_Ga", "note": "HSE06's, DD-r²SCAN's and r²SCAN's rest on an extended curve.", "DD-r²SCAN": 0.0, "HISS": 0.0}, {"member": "Ge_Ga–Li_Ga", "note": "Its own record has further notes. HSE06's and DD-r²SCAN's rest on an extended curve.", "DD-r²SCAN": 0.0, "HISS": 0.01}, {"member": "As_N–Li_Ga", "note": "Its own record has further notes. In As_N–Li_Ga(+1), Li has left its site. HISS's rests on an extended curve."}, {"member": "Cd_Ga–Li_Ga", "note": "Its own record has further notes. HSE06's, DD-r²SCAN's and r²SCAN's rest on an extended curve.", "DD-r²SCAN": 0.02, "HISS": 0.02}, {"member": "In_Ga–Li_Ga", "note": "Its own record has further notes. HSE06's, DD-r²SCAN's and HISS's rest on an extended curve.", "DD-r²SCAN": 0.03, "HISS": 0.04}, {"member": "Li_Ga–Sn_Ga", "note": "Its own record has further notes. DD-r²SCAN's rests on an extended curve.", "DD-r²SCAN": 0.0, "HISS": 0.0}]}]}